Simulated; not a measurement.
{"formula": "Pd7Sb3", "space_group": "C2/m", "property": "optical response and colour of a metal", "method": {"name": "r²SCAN", "program": "dft", "known_error": "In our tests on 21 metals, its reflectance near 633 nm missed the measured one by 4 percentage points in the median, but by 19 to 28 in copper, TiN and AuAl₂, and in an earlier test by 38 in VN."}, "notes": ["The spectrum is that of independent particles, without local fields or spin–orbit coupling. The free electrons' damping isn't calculated, but taken as 0.1 eV. The transitions between bands are smeared by 0.1 eV, and their lifetimes, which would smooth peaks and dips, are left out.", "A reflectance is a flat surface's at normal incidence, and the colour is that of its mirror reflection in daylight. They and ε are means over polarisations. The film is free-standing and has that mean ε, and the sunlight is AM1.5G. The sphere is far smaller than the wavelength, and a value for a range is a mean over photon energy.", "The lowest plasmon is taken as the first energy at which ε₁ rises through zero with an ε₂ under 2, or under 5 if that zero is sharp."], "structure": {"cell": {"a": 14.469, "b": 4.281, "c": 5.795, "beta": 107.81}, "sites": [["Pd", "2a", 0, 0, 0], ["Pd", "4i", 0.2017, 0, 0.6419], ["Pd", "4i", 0.3699, 0, 0.1145], ["Pd", "4i", 0.4188, 0, 0.6497], ["Sb", "2c", 0, 0, 0.5], ["Sb", "4i", 0.1903, 0, 0.1758]], "relaxed_in": "r²SCAN", "starting_structure": "a calculated one from the Alexandria database"}, "values": {"unscreened_plasma_energy_of_free_electrons_eV": 4.35, "least_unscreened_plasma_energy_over_polarisations_eV": 3.69, "polarisation_of_plasmon_and_onset": "in the direction in which the crystal conducts best", "lowest_plasmon_eV": null, "interband_onset_eV": null, "reflectance_percent": {"450 nm": 47, "550 nm": 52, "633 nm": 56, "650 nm": 57}, "permittivity_at_633_nm": {"ε1": -4.7, "ε2": 15}, "interband_ε2": {"0.5 eV": 80, "0.75 eV": 53, "1 eV": 37, "1.25 eV": 26, "1.5 eV": 20, "2 eV": 14, "3 eV": 9.7, "5 eV": 7.7}, "plasmonic_quality_−ε1/ε2_at_633_nm": 0.32, "colour_CIELAB": {"L*": 78, "a*": 1, "b*": 6, "C*": 6}, "sunlight_absorbed_by_an_opaque_piece_percent": 38, "daylight_through_a_10_nm_film_percent": 32, "width_of_hyperbolic_range_eV": 0.0, "absorption_of_a_small_sphere_in_water_um2_per_um3": {"400 to 700 nm": 21, "700 to 1350 nm": 5.5}, "mean_interband_ε2_from_800_to_2500_nm": 40}, "ground_state": {"method": "r²SCAN", "program": "dft", "energy_above_hull_meV_per_atom": 81, "magnetic_order": "none"}, "notes_on_the_results": {"notes": ["The free electrons' plasma energy is 4.35 eV (4.7 at 29° from a, 4.6 along b and 3.7 at 47° from c). The plasmon is given for light polarised in the direction in which the crystal conducts best. That polarisation's ε₁ first rises through zero at 2.95 eV, but with an ε₂ of 10 that is too damped to count as a plasmon. That polarisation has no plasmon up to 24 eV.", "For light polarised in the direction in which the crystal conducts best, the ε₂ of the transitions between bands is already over 1 at 0.3 eV, the lowest energy that is looked at, so no onset is given.", "At 633 nm, depending on the polarisation, the reflectance runs from 51 to 61%, a contrast of 10 points.", "The absorption of a small sphere of it in water has no strong, clear peak between 0.5 and 5 eV, but rises to 54 μm² per μm³ by 5 eV. The sphere's plasmon needs ε₁ near −3.5 and a small ε₂.", "From 5.12 eV to 6.11 eV, ε₁ is negative for one polarisation and positive for another, and that is the widest of several such stretches. But to count as hyperbolic it has to be larger in size than ε₂ in both, and no such range is 0.05 eV wide. Within that stretch it comes nearest at 5.54 eV, where ε is −0.96 + 7.2i nearly perpendicular to the ab plane and 0.97 + 7.2i at 7° from a.", "The remaining notes are on the crystal's structure and ground state.", "Another structure of this formula, one built by analogy with a form of Pd₇P₃, in space group R-3, lies 7 meV per atom below the crystal."]}, "run_times": {"this_property": ["r²SCAN single point with independent-particle optics (10 atoms, 384 k-points, 173 bands, k·p interpolation between the k-points): 2.3 min on 16 vCPUs (Intel Xeon)."]}}